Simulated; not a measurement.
{"formula": "Na3CoF6", "space_group": "P2_1/c", "property": "refractive index and optical absorption", "method": {"name": "r²SCAN+U by independent particles, moved to HSE06's gap, without excitons, local fields, phonons or spin–orbit coupling", "program": "dft", "known_error": "We have no test on magnets, and in our tests on 54 other crystals with direct gaps over 1.2 eV, it missed the refractive index measured below the gap by 3% on average."}, "notes": ["In a magnet one shift for all transitions is crude, and those within an ion's own shell, which colour many such crystals, are missing.", "The onsets share the error of HSE06's gap. In our tests on 44 magnetic insulators of 3d metals, HSE06 missed the measured gap, mostly an edge of absorption, by 0.7 eV on average, and was usually too wide.", "The remaining notes are on the crystal's structure and ground state.", "In our tests on five chlorides and bromides, the gap in r²SCAN with a U was up to 1.5 eV too narrow. We have tested no fluoride, whose gap may be several eV too narrow.", "r²SCAN+U can choose the wrong magnetic order, or give one to a crystal that really has none."], "caution": "Some of these results are doubtful; see the notes after them.", "structure": {"cell": {"a": 5.453, "b": 5.706, "c": 9.482, "beta": 124.54}, "sites": [["Na", "2a", 0, 0, 0], ["Na", "4e", 0.2242, 0.0618, 0.7452], ["Co", "2d", 0.5, 0, 0.5], ["F", "4e", 0.1551, 0.1804, 0.4434], ["F", "4e", 0.2632, 0.7213, 0.4312], ["F", "4e", 0.397, 0.058, 0.2742]], "relaxed_in": "r²SCAN+U (U = 2.3 eV on Co)", "starting_structure": "a calculated one from the Materials Project"}, "values": {"refractive_index_at_long_wavelengths": 1.45, "electronic_permittivity": 2.1, "refractive_index_at_589_nm": 1.47, "refractive_index_at_589_nm_by_polarisation": {"along a": 1.46, "along b": 1.47, "perpendicular to the ab plane": 1.47}, "birefringence_at_long_wavelengths": 0.014, "birefringence_at_589_nm": 0.016, "abbe_number": 36, "onset_of_direct_absorption_at_1_per_μm_eV": 4.25, "onset_above_band_gap_eV": 0.08, "onset_of_direct_absorption_at_10_per_μm_eV": 5.21, "direct_absorption_at_589_nm_per_μm": 0, "efficiency_of_an_ideal_solar_cell_0.5_μm_thick_by_direct_absorption_percent": 0.0}, "ground_state": {"method": "r²SCAN+U", "program": "dft", "energy_above_hull_meV_per_atom": 0, "magnetic_order": "antiferromagnetic", "kind_of_order_is_decided_in_this_method": false}, "notes_on_the_results": {"notes": ["Every transition is moved up by 1.62 eV, which makes the least direct gap 4.17 eV, as in HSE06. That is also its band gap.", "The transition across r²SCAN+U's least direct gap is forbidden or nearly so: its Kane energy 2|p|²/m is under 0.01 eV. No transition at that point up to 3.0 eV higher has a mean Kane energy of 1 eV.", "Some polarisation reaches 1 per μm at 4.22 eV, but from 4.72 to 5.04 eV none does, and only at 5.15 eV do they all. The first polarisation lies at 57° from b and the last at 12° from a, 79° apart. In between, the strongest absorption falls back to 0.00 per μm, at 4.92 eV.", "Up to 11 eV, the mean ε₂, smoothed by 0.1 eV, has peaks of 1.6 at 5.6 eV, 0.87 at 6.5 eV, 2.0 at 8.1 eV and 1.0 at 9.2 eV.", "A weaker band lies below the main absorption, and the onset at 1 per μm may be either's.", "The remaining notes are on the crystal's structure and ground state.", "The magnetic order is undecided, since the lowest states are too close to rank with confidence."]}, "run_times": {"this_property": ["HSE06 single point (40 atoms, 16 k-points, spin-polarised): 1.7 min on 32 vCPUs (Intel Xeon).", "r²SCAN+U single point with independent-particle optics (40 atoms, 96 k-points, 48-point k-mesh for the optics, 301 bands, k·p interpolation between the k-points, spin-polarised): 86 s on 16 vCPUs (AMD EPYC).", "r²SCAN+U single point with independent-particle optics (40 atoms, 96 k-points, 1 k-point for the optics, 80 empty bands, spin-polarised): 73 s on 16 vCPUs (AMD EPYC).", "Together these used 96 vCPU-minutes."]}}